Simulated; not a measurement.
{"formula": "Rb2NbF6", "space_group": "P-3m1", "property": "orbital make-up of the electronic states", "method": {"name": "r²SCAN, with Löwdin's projections of the states", "program": "our DFT code", "known_error": "In our tests on 61 crystals, our DFT code and VASP agreed within 0.05 eV on a centre and 1 point on a share nine times in ten, but another choice of orbitals often changes a share by 10 to 60% of itself, and typically moves a centre by 0.1 eV, or by 0.3 for an early metal's d and 0.7 for a metal's p."}, "notes": ["Our DFT code projects the states on free atoms' orbitals, made orthogonal by Löwdin's method, and our own script averages over energy, so counts and shares are approximate.", "A shell's centre is the mean energy of the middle 80% of its filled states, over all its element's atoms, and its marks are the means around their 10% and 90% points. Its count includes its share of the bonds, so a formally empty shell has one too.", "What a shell has below the lowest energy that is counted, as in the 2s bands of N, O and F, is left out, so its count can be short.", "Energies are from the valence-band top, and states are counted down to −12 eV, or −17 for Rb 4p. A shell may have gaps between its marks, so its centre is a mean and needn't be a level. Weight in a distant band can pull a mark far out, and the centre too.", "The shares of the highest filled and the lowest empty state are means over any states that are degenerate with them. Those within 0.3 eV can differ, since a flatter band nearby can outweigh that state.", "The rest of the states lies in shells that aren't named, such as most elements' outer s, or in no orbital, as between the atoms. Most metals' empty p shells aren't projected on, so their neighbours' counts and shares take in part of that weight.", "These states are calculated without spin–orbit coupling, which would split Rb 4p.", "The remaining notes are on the crystal's structure and ground state.", "r²SCAN can choose the wrong magnetic order, or give one to a crystal that really has none."], "caution": "The crystal's structure or ground state is in some doubt; see the notes after the results.", "structure": {"cell": {"a": 6.148, "c": 4.616}, "sites": [["Rb", "2d", "1/3", "2/3", 0.297], ["Nb", "1a", 0, 0, 0], ["F", "6i", 0.1605, 0.8395, 0.7807]], "relaxed_in": "r²SCAN", "starting_structure": "a measured one from the Crystallography Open Database"}, "values": {"filled_shells": {"Rb 4p": {"electrons_per_atom": 6.0, "centre_eV": -11.59, "lower_mark_eV": -11.8, "upper_mark_eV": -11.3}, "Nb 4d": {"electrons_per_atom": 2.5, "centre_eV": -5.68, "lower_mark_eV": -8.0, "upper_mark_eV": 0.0}, "F 2p": {"electrons_per_atom": 5.6, "centre_eV": -6.38, "lower_mark_eV": -7.8, "upper_mark_eV": -5.5}}, "shares_within_0.3_eV_of_the_valence_band_top_percent": {"Nb 4d": 74, "F 2p": 20, "the rest": 6}, "shares_within_0.3_eV_of_the_conduction_band_bottom_percent": {"Nb 4d": 77, "F 2p": 19, "the rest": 5}, "shares_of_the_highest_filled_state_percent": {"Nb 4d": 74, "F 2p": 20, "the rest": 5}, "shares_of_the_lowest_empty_state_percent": {"Nb 4d": 75, "F 2p": 19, "the rest": 6}}, "ground_state": {"method": "r²SCAN", "program": "our DFT code", "energy_above_hull_meV_per_atom": 0, "magnetic_order": "antiferromagnetic"}, "notes_on_the_results": {"notes": ["The highest energy at which Rb 4p holds most of the states is −11.38 eV, and the next band begins 3.20 eV above that.", "The remaining notes are on the crystal's structure and ground state.", "Learned potentials relaxed some other structures of this formula and put them higher, and DFT didn't calculate them, so one may still be lower.", "Without a U, the gap in r²SCAN of a compound with moments on an open d shell can be several times too narrow."]}, "run_times": {"this_property": ["Our DFT code, r²SCAN single point with density of states (18 atoms, 144 k-points, 726-point k-mesh for the density of states, spin-polarised): 27 s on 16 vCPUs (AMD EPYC)."]}}